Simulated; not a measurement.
{"formula": "Sc3Ni4As4", "space_group": "Immm", "property": "Bader charges", "method": {"name": "r²SCAN, with Bader's analysis of the density", "program": "our DFT code", "known_error": "In our tests on over 100 crystals, our DFT code's and VASP's mean charges of an element differed by 0.01 e in the median, and by about 0.3 e at most, in perchlorates, where our DFT code's match a calculation with all the electrons."}, "notes": ["Sites are numbered by element in the order of the structure's list, and are given only where an element's atoms differ by 0.05 e or more.", "A Bader charge is not an oxidation state: in a salt it's usually smaller, and in an alloy it also counts how the atoms share the space.", "Our own script averages the atoms' charges, and gives any maximum of the density on a bond between two like atoms of a non-metal or metalloid to those atoms.", "Electrons between the atoms, as in an electride, count as an atom's unless the density has a maximum there."], "structure": {"cell": {"a": 3.885, "b": 6.572, "c": 12.783}, "sites": [["Sc", "2a", 0, 0, 0], ["Sc", "4j", 0.5, 0, 0.3735], ["Ni", "8l", 0, 0.3019, 0.3237], ["As", "4h", 0, 0.2077, 0.5], ["As", "4i", 0, 0, 0.2166]], "relaxed_in": "r²SCAN", "starting_structure": "a calculated one from the Open Quantum Materials Database"}, "values": {"mean_charges_e": {"Sc": 1.57, "Ni": -0.17, "As": -1.01}, "charges_of_unlike_sites_e": {"As1": -1.22, "As2": -0.81}, "mean_basin_volumes_Å3": {"Sc": 10.7, "Ni": 12.6, "As": 20.2}}, "ground_state": {"method": "r²SCAN", "program": "our DFT code", "energy_above_hull_meV_per_atom": 16, "magnetic_order": "none"}, "run_times": {"this_property": ["Our DFT code, r²SCAN single point with Bader charges (11 atoms, 512 k-points): 45 s on 4 vCPUs (AMD EPYC)."]}}